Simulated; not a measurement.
{"material": "GaN with Sc on 8.33% of the cation sites, stress-free", "series": ["GaN with n Sc on cation sites, in a cell of 48 formula units, stress-free: the number n changes", "GaN with 4 X on cation sites, in a cell of 48 formula units, stress-free: the element X changes"], "method": "Plane-wave PAW DFT in our DFT code, with static nuclei, in a neutral periodic cell of 48 formula units, Ga44Sc4N48. Structures were searched with the learned potential PET-MAD, which also proposed the steps, and relaxed on r²SCAN+rVV10's forces at the k-point (¼, ¼, ¼). Values in r²SCAN, PBEsol and LDA are each relaxed again in that functional, on its own lattice, and HSE06's are single points on the r²SCAN+rVV10 structures. Energies, gaps and charges are taken on four k-points that include Γ, after a search for lower electronic states, which also tries spin in the main method, and in the others if the gap is narrow. A gap is between the last filled and the first empty level there, a defect's included. The smooth cutoff is centred at 570 eV, or 510 eV in HSE06. The cell's size and c/a are free, and it keeps its hexagonal or cubic shape. The cations are in one fixed quasi-random arrangement. Coordinations are Hoppe's effective ones, with their weighted bond lengths. The layered structure is the wurtzite's own cell, relaxed with each column's mean buckling held at zero, so it needn't be a minimum. Rock salt and zinc blende have a quasi-random arrangement of their own. Two cells' levels are lined up by the mean electrostatic potential at their N atoms. There is no vibrational, surface or interface energy.", "known_errors": ["The checks against measurements give mean differences, for r²SCAN+rVV10 unless another method is named. Our marks were set beforehand. A value's is in brackets, and changes between compositions or stresses have to be within 50% of their size, with 80% going the right way.", "The lattice constant a, against AlScN and GaScN films: 0.8% off on 13 values (mark 1%); the changes are 31% off; 9 of 9 go the right way. This met our marks.", "The ratio c/a, against AlScN, AlBN, GaScN and ZnMgO films: 0.9% off on 20 values (mark 1.5%); the changes are 33% off; 12 of 12 go the right way. This met our marks.", "The HSE06 gap, against AlScN, AlBN, AlYN and ZnMgO films: 12% off on 13 values (mark 10%); the changes are 39% off; 7 of 8 go the right way. This missed our marks.", "The dopant's share past which rock salt is lower than wurtzite, against where it first appears in films: 33% off on 4 values (mark 25%). This missed our marks. It's 49% against 35 to 40% in AlScN, 37% against 58% in ZnMgO, and 19% against 30% in AlCrN.", "Other dopants weren't checked, nor the effects of vacancies or strain.", "VASP's r²SCAN+rVV10 differs by 1% on 7 energies (of 339 meV per formula unit on average).", "In undoped crystals, on 33 energies (of 350 meV per formula unit on average), the differences from the RPA are 3% for r²SCAN+rVV10, 5% for r²SCAN, 9% for PBEsol, 6% for LDA and 4% for HSE06.", "A doped cell's stress-free phases are searched twice, the second time harder. So a lower form may remain.", "Another quasi-random arrangement of the dopants changed 36 energies between phases by 5% on average, and 27 meV per formula unit at most."], "energy_over_the_wurtzite_phase_meV_per_formula_unit": {"layered hexagonal (held flat)": {"r²SCAN+rVV10": 410.6, "r²SCAN": 418.1, "PBEsol": 389.2, "LDA": 402.7, "HSE06": 413.8, "methods_agree_on_the_sign": "yes"}, "rock salt": {"r²SCAN+rVV10": 735.9, "r²SCAN": 792.0, "PBEsol": 705.9, "LDA": 717.2, "HSE06": 801.4, "methods_agree_on_the_sign": "yes"}, "zinc blende": {"r²SCAN+rVV10": 22.4, "r²SCAN": 22.7, "PBEsol": 19.5, "LDA": 18.7, "HSE06": 27.8, "methods_agree_on_the_sign": "yes"}}, "lowest_of_these": {"r²SCAN+rVV10": "wurtzite", "r²SCAN": "wurtzite", "PBEsol": "wurtzite", "LDA": "wurtzite", "HSE06": "wurtzite"}, "changes": {"from": "GaN, stress-free", "the layered hexagonal (held flat) phase's energy over the wurtzite phase's, in meV per formula unit": {"r²SCAN+rVV10": -79.6, "r²SCAN": -77.3, "PBEsol": -78.9, "LDA": -84.3, "HSE06": -75.9, "methods_agree_on_the_sign": "yes"}, "the rock salt phase's energy over the wurtzite phase's, in meV per formula unit": {"r²SCAN+rVV10": -155.4, "r²SCAN": -155.1, "PBEsol": -154.6, "LDA": -163.4, "HSE06": -153.7, "methods_agree_on_the_sign": "yes"}, "the zinc blende phase's energy over the wurtzite phase's, in meV per formula unit": {"r²SCAN+rVV10": 8.7, "r²SCAN": 8.7, "PBEsol": 7.9, "LDA": 7.9, "HSE06": 8.9, "methods_agree_on_the_sign": "yes"}, "the wurtzite phase's gap, in eV": {"r²SCAN+rVV10": 0.19, "r²SCAN": 0.2, "PBEsol": 0.21, "LDA": 0.21, "HSE06": 0.17, "methods_agree_on_the_sign": "yes"}, "the wurtzite phase's last filled and first empty levels, in eV": {"HSE06": [-0.23, -0.07]}}, "phases": {"wurtzite": {"search": "PET-MAD relaxed 51 starts, of which 51 kept this phase, and r²SCAN+rVV10 refined 2.", "r²SCAN+rVV10": {"a_A": 3.205, "c_A": 5.188, "c_over_a": 1.619, "mean_u": 0.3784, "least_and_most_buckling_of_a_column_A": [0.57, 0.65], "volume_per_cation_site_A3": 23.08, "by_element": {"Ga": {"coordination": 4.0, "bond_A": 1.948, "bader_charge_e": 1.66}, "Sc": {"coordination": 4.0, "bond_A": 2.063, "bader_charge_e": 1.9}, "N": {"coordination": 4.0, "bond_A": 1.955, "bader_charge_e": -1.68}}}, "r²SCAN": {"a_A": 3.212, "c_A": 5.199}, "PBEsol": {"a_A": 3.21, "c_A": 5.197}, "LDA": {"a_A": 3.18, "c_A": 5.151}, "gap_eV": {"r²SCAN+rVV10": 2.56, "r²SCAN": 2.56, "PBEsol": 2.1, "LDA": 2.34, "HSE06": 3.43}}, "layered hexagonal (held flat)": {"r²SCAN+rVV10": {"a_A": 3.339, "c_A": 4.655, "c_over_a": 1.394, "mean_u": 0.5, "least_and_most_buckling_of_a_column_A": [0.0, 0.0], "volume_per_cation_site_A3": 22.47, "by_element": {"Ga": {"coordination": 3.6, "bond_A": 1.951, "bader_charge_e": 1.7}, "Sc": {"coordination": 4.5, "bond_A": 2.105, "bader_charge_e": 1.91}, "N": {"coordination": 3.6, "bond_A": 1.961, "bader_charge_e": -1.72}}}, "r²SCAN": {"a_A": 3.34, "c_A": 4.695}, "PBEsol": {"a_A": 3.344, "c_A": 4.665}, "LDA": {"a_A": 3.316, "c_A": 4.616}, "gap_eV": {"r²SCAN+rVV10": 1.97, "r²SCAN": 1.94, "PBEsol": 1.49, "LDA": 1.75, "HSE06": 2.78}, "last_filled_and_first_empty_levels'_shifts_from_the_wurtzite_phase_eV": {"HSE06": [0.65, 0.0]}}, "rock salt": {"search": "PET-MAD relaxed 51 starts, of which 51 kept this phase, and r²SCAN+rVV10 refined 2.", "r²SCAN+rVV10": {"a_A": 4.237, "volume_per_cation_site_A3": 19.01, "by_element": {"Ga": {"coordination": 6.0, "bond_A": 2.11, "bader_charge_e": 1.75}, "Sc": {"coordination": 6.0, "bond_A": 2.187, "bader_charge_e": 1.93}, "N": {"coordination": 6.0, "bond_A": 2.116, "bader_charge_e": -1.76}}}, "r²SCAN": {"a_A": 4.245}, "PBEsol": {"a_A": 4.245}, "LDA": {"a_A": 4.207}, "gap_eV": {"r²SCAN+rVV10": 1.3, "r²SCAN": 1.27, "PBEsol": 0.7, "LDA": 0.75, "HSE06": 2.04}, "last_filled_and_first_empty_levels'_shifts_from_the_wurtzite_phase_eV": {"HSE06": [0.36, -1.03]}}, "zinc blende": {"search": "PET-MAD relaxed 51 starts, of which 51 kept this phase, and r²SCAN+rVV10 refined 2.", "r²SCAN+rVV10": {"a_A": 4.521, "volume_per_cation_site_A3": 23.1, "by_element": {"Ga": {"coordination": 4.0, "bond_A": 1.949, "bader_charge_e": 1.65}, "Sc": {"coordination": 4.0, "bond_A": 2.06, "bader_charge_e": 1.89}, "N": {"coordination": 4.0, "bond_A": 1.955, "bader_charge_e": -1.67}}}, "r²SCAN": {"a_A": 4.53}, "PBEsol": {"a_A": 4.527}, "LDA": {"a_A": 4.486}, "gap_eV": {"r²SCAN+rVV10": 2.41, "r²SCAN": 2.4, "PBEsol": 1.95, "LDA": 2.18, "HSE06": 3.26}, "last_filled_and_first_empty_levels'_shifts_from_the_wurtzite_phase_eV": {"HSE06": [0.0, -0.17]}}}, "r²SCAN+rVV10_structure_of_the_wurtzite_phase": {"cell_A": [[9.616, 0.0, 0.0], [0.0, 11.104, 0.0], [0.0, 0.0, 10.376]], "fractional_positions": {"Ga": "0.9996 0.0010 0.0002; 0.1659 0.2501 0.9995; 0.0008 0.1667 0.2506; 0.1624 0.4157 0.2485; 0.9969 0.9998 0.5006; 0.1631 0.2509 0.5004; 0.9999 0.1670 0.7500; 0.1648 0.4174 0.7519; 0.9992 0.5003 0.0001; 0.1655 0.7497 0.0001; 0.0015 0.6668 0.2505; 0.1630 0.9158 0.2482; 0.9964 0.4990 0.5007; 0.1625 0.7517 0.5004; 0.0002 0.6661 0.7499; 0.1647 0.9166 0.7529; 0.3327 0.0001 0.0016; 0.5003 0.2485 0.0021; 0.3313 0.1693 0.2488; 0.5027 0.4122 0.2501; 0.5034 0.2473 0.4985; 0.3321 0.1638 0.7518; 0.3325 0.5006 0.0046; 0.4978 0.7514 0.9977; 0.3310 0.6718 0.2490; 0.5008 0.9183 0.2482; 0.5031 0.7517 0.5026; 0.3306 0.6688 0.7510; 0.5005 0.9171 0.7522; 0.6676 0.0001 0.0001; 0.8337 0.2493 0.0002; 0.6680 0.1654 0.2501; 0.8348 0.4132 0.2503; 0.6707 0.9989 0.5002; 0.8335 0.2493 0.5001; 0.6681 0.1632 0.7500; 0.8363 0.4161 0.7508; 0.6678 0.4976 0.0005; 0.8364 0.7517 0.9988; 0.8360 0.9190 0.2501; 0.6725 0.4999 0.5015; 0.8342 0.7504 0.5022; 0.6696 0.6687 0.7514; 0.8348 0.9172 0.7507", "Sc": "0.3329 0.0000 0.4957; 0.5002 0.4153 0.7482; 0.3307 0.5020 0.4904; 0.6669 0.6673 0.2461", "N": "0.0003 0.0024 0.1878; 0.1653 0.2506 0.1870; 0.9989 0.1652 0.4392; 0.1538 0.4126 0.4348; 0.0001 0.0009 0.6893; 0.1669 0.2503 0.6899; 0.9999 0.1669 0.9381; 0.1664 0.4171 0.9410; 0.9982 0.5007 0.1879; 0.1648 0.7499 0.1874; 0.9986 0.6648 0.4395; 0.1551 0.9138 0.4350; 0.0001 0.4997 0.6893; 0.1647 0.7516 0.6893; 0.0002 0.6660 0.9377; 0.1658 0.9166 0.9413; 0.3315 0.0013 0.1922; 0.5003 0.2467 0.1897; 0.3318 0.1772 0.4355; 0.5115 0.4125 0.4396; 0.3317 0.9976 0.6957; 0.5002 0.2383 0.6860; 0.3328 0.1667 0.9406; 0.4984 0.4161 0.9478; 0.3333 0.5006 0.1962; 0.4911 0.7555 0.1837; 0.3331 0.6804 0.4361; 0.5113 0.9139 0.4356; 0.3247 0.5048 0.6894; 0.5002 0.7502 0.6919; 0.3319 0.6665 0.9397; 0.5002 0.9181 0.9401; 0.6682 0.9999 0.1879; 0.8346 0.2479 0.1887; 0.6692 0.1642 0.4382; 0.8339 0.4147 0.4385; 0.6682 0.9976 0.6891; 0.8331 0.2496 0.6889; 0.6670 0.1665 0.9388; 0.8342 0.4155 0.9388; 0.6684 0.4903 0.1871; 0.8434 0.7557 0.1857; 0.6680 0.6662 0.4459; 0.8341 0.9156 0.4387; 0.6769 0.5044 0.6889; 0.8355 0.7517 0.6906; 0.6672 0.6667 0.9423; 0.8338 0.9177 0.9384"}}, "run_times": ["one phase's search with PET-MAD, and its r²SCAN+rVV10 relaxations in our DFT code, 3 runs (96 atoms): 106 to 150 s each on 4 vCPUs (AMD EPYC).", "one phase's search with PET-MAD, and its r²SCAN+rVV10 relaxations in our DFT code, 3 runs (96 atoms): 130 to 132 s each on 8 vCPUs (AMD EPYC).", "one route's r²SCAN+rVV10 relaxations and elastic bands in our DFT code, with starts and steps from PET-MAD (96 atoms): 763 s on 4 vCPUs (AMD EPYC).", "r²SCAN+rVV10 single points in our DFT code, with a search for lower electronic states and Bader charges (96 atoms): 435 s on 16 vCPUs (AMD EPYC).", "the phases, bands and saddle relaxed again in r²SCAN, in our DFT code, with steps from PET-MAD (96 atoms): 410 s on 8 vCPUs (AMD EPYC).", "r²SCAN single points in our DFT code, with a search for lower electronic states (96 atoms): 205 s on 16 vCPUs (AMD EPYC).", "the phases, bands and saddle relaxed again in PBEsol, in our DFT code, with steps from PET-MAD (96 atoms): 406 s on 8 vCPUs (AMD EPYC).", "PBEsol single points in our DFT code, with a search for lower electronic states (96 atoms): 92 s on 16 vCPUs (AMD EPYC).", "the phases, bands and saddle relaxed again in LDA, in our DFT code, with steps from PET-MAD (96 atoms): 402 s on 8 vCPUs (AMD EPYC).", "LDA single points in our DFT code, with a search for lower electronic states (96 atoms): 63 s on 16 vCPUs (AMD EPYC).", "HSE06 single points in our DFT code, with a search for lower electronic states (96 atoms): 56 s on one H200."]}